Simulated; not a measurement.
{"formula": "Ca2ZnP2", "space_group": "P6_3/mmc", "property": "spin–orbit splittings at the band edges", "method": {"name": "r²SCAN with spin–orbit coupling", "program": "dft", "known_error": "In our tests on 11 semiconductors with no atom heavier than tellurium, r²SCAN's split-off energies were typically 5% under the measured ones (in Carrier and Wei, arXiv:cond-mat/0403409), while its gaps are usually too narrow, and its spin splittings have had only one test against measurement (Sakano et al., arXiv:1205.3005)."}, "notes": ["The bands, and so the gap, were made self-consistent with spin–orbit coupling, with no atom moved.", "The crystal has an inversion, which with time reversal keeps every level twofold, so no band's spins are split."], "values": {"r²SCAN_gap_without_the_coupling_eV": 0.82, "r²SCAN_gap_with_the_coupling_eV": 0.81, "valence_top_at": "Γ", "conduction_bottom_at": "K", "valence_spin_splitting_meV": 0, "valence_spin_splitting_coefficient_α_eV_Å": 0, "conduction_spin_splitting_meV": 0, "conduction_spin_splitting_coefficient_α_eV_Å": 0}, "structure": {"cell": {"a": 4.125, "c": 15.051}, "sites": [["Ca", "4f", "1/3", "2/3", 0.5966], ["Zn", "2b", 0, 0, 0.25], ["P", "2a", 0, 0, 0], ["P", "2c", "1/3", "2/3", 0.25]], "relaxed_in": "r²SCAN", "starting_structure": "a calculated one from the Open Quantum Materials Database"}, "ground_state": {"method": "r²SCAN", "program": "dft", "energy_above_hull_meV_per_atom": 70, "magnetic_order": "none"}, "notes_on_the_results": {"notes": ["Without the coupling, neither edge is a threefold level that lies clear of the other bands, so no split-off energy is given.", "The remaining notes are on the crystal's structure and ground state.", "The crystal lies 70 meV per atom above another structure of this formula, one built by analogy with a form of Ca₂CdP₂, in space group Cmc2_1.", "At its size, the gap in r²SCAN is typically 20 to 40% too narrow, by our tests, and can be under half the real one."]}, "run_times": {"this_property": ["r²SCAN+SOC single point with band energies (10 atoms, 98 k-points, with a search for the band edges over many further k-points): 6 s on 16 vCPUs (AMD EPYC)."]}}